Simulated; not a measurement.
{"material": "amorphous SiO₂/largely crystalline HfO₂ with an oxide layer of 50% Cs and 50% Tl", "family": "dipole layers between amorphous silica and largely crystalline hafnia", "design": {"dopant": "Tl", "codopant": "Cs", "share": 50}, "added_cations_1e14_per_cm2": {"Cs": 3.63, "Tl": 3.63}, "method": "Learned potentials made this structure. NEP89 quenched the two films, and PET-MAD relaxed them, and then, with every mass set to 25 u, melted the middle of the stack at 5000 K, held it at 3200 K for 4.5 ps, cooled it to 1400 K in 9 ps and then to 100 K, and relaxed it. r²SCAN at 500 eV (PAW, Γ point, dipole correction) then relaxed it for up to 12 steps, towards 0.12 eV/Å. Atoms tagged 0 stayed where the potentials put them, and those tagged 2 moved as one body. The undoped stacks' and crystalline oxides' values were calculated beforehand in the DFT code, with the same PAW files. A threshold shift is the vacuum step of a blank, which is the same stack with a layer of HfO₂, less this stack's.", "check_against_measurements": "This method missed its check: for six elements, differences between mean shifts were 0.32 V off, where 0.25 was allowed and predicting no change gives 0.44. That supports a large change's direction, and not its size. The other quantities are unchecked. No measured shift was compared for Cs. No measured shift was compared for Tl.", "limits": "There is no silicon channel, gate metal or fixed charge, and the layer was put at the interface by hand. The potentials have no explicit long-range electrostatics. PET-MAD's energies favour large dipoles more than r²SCAN's do, so it probably exaggerates differences between layers. The slab's free faces can set its gap. The melt's height is fixed by an assumed volume for each oxide, which the added thickness mostly repeats.", "note": "This is one small glass. Its step scatters from glass to glass by 0.6 to 1.2 V, depending on the layer, so only the mean of many is a prediction. A state's shares are as the DFT code divides it among the atoms, and another division would give other shares.", "zero_of_the_shifts": "The blank only adds HfO₂ to HfO₂, which should shift nothing, yet its vacuum step lies 0.26 ± 0.05 V from that of the stack with no layer, for an unknown cause. So the zero of these shifts is unsure by about that much, and those from the blank were mostly more negative than the measured ones.", "threshold_shift_of_all_cells_V": {"mean": -1.722, "standard_error": 0.103, "cells": 122, "mean_from_the_stack_with_no_layer": -1.457}, "r2SCAN": {"vacuum_step_hafnia_less_silica_eV": 1.333, "slab_gap_eV": 2.52, "highest_filled_state_shares": {"O": 0.61, "Si": 0.0, "Hf": 0.03, "Cs": 0.03, "Tl": 0.34}, "lowest_empty_state_shares": {"O": 0.43, "Si": 0.09, "Hf": 0.03, "Cs": 0.18, "Tl": 0.27}, "threshold_shift_V": -3.188, "largest_force_left_eV_per_angstrom": 0.089, "dopants": {"Cs": {"effective_coordination_number": 3.93, "oxygen_bond_angstrom": 3.067, "share_of_its_oxygens_on_Si": 0.69, "share_of_its_oxygens_on_Hf": 0.31}, "Tl": {"effective_coordination_number": 2.78, "oxygen_bond_angstrom": 2.425, "share_of_its_oxygens_on_Si": 0.1, "share_of_its_oxygens_on_Hf": 0.9}}, "Si_O_Si_bridges": 47, "oxygens_on_one_Si": 2, "O_O_bonds": 0}, "structure_from_the_learned_potentials": {"cell_angstrom": [10.5, 10.5, 30.0], "elements": "O O O O O O O O O O Si O O Si O Si O Si Si Si O O Si O Si Si O O O O O O O O O Si Si Si Si O O O O Si Si Si Si O O O O O O Si O Si Si Si O Si Si O O O Si O O O O O O O Hf O O Hf O O O Hf Hf O Hf O Hf Hf Hf Hf O Hf O O Hf O O O Hf Hf Hf O O O O O O O O O O O O Hf Hf O Hf Hf O O O Hf O O Hf O O O O O Hf O O O O O O Hf O O Hf O O O O Hf Cs Cs O Tl Tl Cs O Tl O Tl O Cs", "tags": "000000101001100110010111001110000001011111110011010100101011101010111111111211222211112211212122112222211112221211221211111121212122122122112222111111111111", "positions_angstrom": [[5.554, 1.892, 6.303], [6.562, 4.452, 5.795], [10.26, 9.547, 7.74], [0.335, 1.472, 8.859], [4.855, 10.169, 7.667], [3.696, 0.195, 5.327], [9.523, 4.488, 11.703], [0.95, 10.071, 5.413], [1.984, 9.212, 12.573], [6.982, 8.707, 7.768], [5.445, 3.518, 6.597], [3.301, 10.35, 14.644], [4.785, 1.161, 11.411], [2.313, 3.588, 6.231], [0.058, 5.784, 8.006], [3.604, 6.951, 9.6], [2.826, 5.569, 12.305], [0.138, 5.9, 6.391], [1.889, 1.726, 8.463], [3.905, 6.771, 12.485], [4.656, 7.613, 8.572], [2.034, 7.086, 9.186], [3.387, 9.294, 13.503], [7.944, 3.674, 9.699], [2.177, 0.62, 5.787], [10.296, 10.442, 9.069], [7.002, 4.114, 12.117], [1.961, 1.114, 11.858], [8.658, 2.049, 11.702], [8.821, 9.131, 5.71], [3.919, 3.954, 6.139], [5.776, 3.847, 8.187], [0.394, 7.495, 6.042], [2.238, 0.575, 7.395], [6.264, 9.827, 5.527], [5.633, 10.245, 11.485], [7.304, 8.705, 6.155], [3.284, 1.713, 11.11], [0.745, 6.089, 9.436], [10.373, 6.494, 13.237], [8.869, 0.061, 9.866], [6.384, 5.717, 10.164], [3.858, 7.595, 11.077], [2.789, 4.691, 10.925], [7.601, 5.665, 6.237], [6.919, 4.729, 8.991], [8.667, 0.456, 11.426], [4.825, 9.493, 12.641], [7.612, 5.646, 7.859], [3.813, 5.34, 9.843], [9.173, 5.46, 5.79], [10.01, 10.437, 12.255], [2.057, 3.175, 7.778], [10.387, 9.056, 6.198], [0.869, 9.815, 10.161], [5.102, 0.3, 6.183], [6.673, 5.696, 11.758], [5.566, 8.991, 8.533], [1.344, 4.733, 10.199], [1.082, 10.223, 11.718], [8.303, 3.547, 11.269], [7.103, 7.134, 5.7], [5.408, 6.133, 12.659], [1.957, 2.213, 5.364], [9.606, 6.145, 11.939], [1.336, 4.87, 5.881], [5.74, 9.517, 10.057], [7.983, 6.593, 12.052], [3.289, 3.272, 11.508], [10.167, 6.704, 10.48], [3.032, 1.55, 9.556], [7.206, 10.455, 11.974], [4.874, 2.866, 19.113], [9.938, 4.039, 18.957], [6.638, 1.569, 19.038], [1.315, 7.172, 23.141], [3.095, 6.841, 19.042], [8.314, 4.332, 20.88], [8.315, 5.806, 24.617], [10.065, 4.507, 24.246], [4.818, 1.923, 23.144], [4.818, 5.803, 24.613], [10.078, 5.46, 20.515], [9.986, 1.507, 19.002], [1.296, 2.864, 19.182], [8.202, 8.133, 19.075], [6.563, 9.756, 24.243], [6.568, 4.51, 24.244], [4.782, 2.728, 17.106], [6.543, 0.223, 20.527], [6.564, 8.283, 22.851], [1.303, 1.633, 20.949], [1.314, 1.921, 23.145], [1.332, 6.892, 21.049], [1.314, 8.612, 24.666], [8.313, 0.554, 24.62], [4.76, 8.139, 19.501], [10.049, 0.167, 20.521], [10.063, 9.757, 24.244], [3.066, 3.033, 22.859], [10.066, 3.033, 22.858], [8.312, 8.613, 24.663], [4.819, 3.363, 24.67], [3.047, 9.319, 18.965], [1.322, 9.599, 20.844], [4.781, 9.607, 20.867], [3.049, 4.073, 18.918], [4.812, 0.554, 24.616], [10.065, 8.283, 22.854], [3.065, 8.284, 22.854], [1.268, 2.743, 17.143], [8.315, 7.171, 23.139], [3.073, 5.429, 20.507], [8.352, 7.575, 17.219], [4.814, 7.172, 23.139], [3.066, 4.507, 24.246], [3.058, 1.541, 19.002], [1.316, 5.802, 24.614], [8.361, 6.875, 20.793], [6.577, 5.456, 20.501], [10.44, 6.661, 18.922], [1.306, 4.36, 20.694], [1.35, 8.118, 19.451], [6.434, 9.296, 18.945], [8.316, 3.364, 24.67], [8.319, 1.636, 21.05], [10.062, 5.754, 22.658], [4.812, 1.64, 20.947], [8.315, 1.92, 23.146], [8.282, 9.649, 20.657], [1.315, 3.361, 24.673], [3.058, 0.505, 22.659], [4.838, 4.373, 20.642], [3.065, 5.756, 22.659], [10.061, 0.505, 22.66], [3.046, 0.287, 20.548], [4.815, 8.611, 24.667], [6.562, 0.505, 22.659], [8.299, 2.87, 19.463], [4.78, 6.881, 21.065], [1.312, 0.553, 24.618], [6.567, 5.755, 22.656], [6.568, 3.034, 22.856], [3.064, 9.758, 24.244], [0.658, 3.52, 13.999], [5.992, 6.269, 16.301], [6.343, 6.819, 19.039], [0.705, 0.552, 16.816], [3.0, 4.2, 16.555], [9.125, 8.609, 14.683], [10.134, 9.208, 18.978], [4.532, 0.21, 16.983], [6.7, 4.082, 18.918], [9.816, 5.636, 16.887], [3.589, 7.665, 13.784], [5.371, 2.42, 14.255]]}, "structure_after_r2SCAN": {"cell_angstrom": [10.5, 10.5, 30.0], "elements": "O O O O O O O O O O Si O O Si O Si O Si Si Si O O Si O Si Si O O O O O O O O O Si Si Si Si O O O O Si Si Si Si O O O O O O Si O Si Si Si O Si Si O O O Si O O O O O O O Hf O O Hf O O O Hf Hf O Hf O Hf Hf Hf Hf O Hf O O Hf O O O Hf Hf Hf O O O O O O O O O O O O Hf Hf O Hf Hf O O O Hf O O Hf O O O O O Hf O O O O O O Hf O O Hf O O O O Hf Cs Cs O Tl Tl Cs O Tl O Tl O Cs", "tags": "000000101001100110010111001110000001011111110011010100101011101010111111111211222211112211212122112222211112221211221211111121212122122122112222111111111111", "positions_angstrom": [[5.554, 1.892, 6.303], [6.562, 4.452, 5.795], [10.26, 9.547, 7.74], [0.335, 1.472, 8.859], [4.855, 10.169, 7.667], [3.696, 0.195, 5.327], [9.554, 4.457, 11.696], [0.95, 10.071, 5.413], [1.986, 9.224, 12.56], [6.982, 8.707, 7.768], [5.445, 3.518, 6.597], [3.327, 10.37, 14.624], [4.781, 1.135, 11.396], [2.313, 3.588, 6.231], [0.058, 5.784, 8.006], [3.597, 6.957, 9.597], [2.877, 5.554, 12.29], [0.138, 5.9, 6.391], [1.889, 1.726, 8.463], [3.919, 6.791, 12.484], [4.656, 7.613, 8.572], [2.035, 7.084, 9.142], [3.38, 9.293, 13.511], [7.946, 3.677, 9.693], [2.177, 0.62, 5.787], [10.296, 10.442, 9.069], [7.019, 4.125, 12.122], [1.948, 1.126, 11.826], [8.627, 2.031, 11.675], [8.821, 9.131, 5.71], [3.919, 3.954, 6.139], [5.776, 3.847, 8.187], [0.394, 7.495, 6.042], [2.238, 0.575, 7.395], [6.264, 9.827, 5.527], [5.63, 10.224, 11.488], [7.304, 8.705, 6.155], [3.288, 1.701, 11.102], [0.759, 6.086, 9.438], [10.437, 6.444, 13.219], [8.866, 0.055, 9.85], [6.4, 5.72, 10.161], [3.824, 7.604, 11.064], [2.825, 4.689, 10.909], [7.601, 5.665, 6.237], [6.919, 4.729, 8.991], [8.662, 0.438, 11.422], [4.826, 9.456, 12.629], [7.612, 5.646, 7.859], [3.826, 5.348, 9.813], [9.173, 5.46, 5.79], [10.002, 10.425, 12.244], [2.057, 3.175, 7.778], [10.387, 9.056, 6.198], [0.87, 9.814, 10.15], [5.102, 0.3, 6.183], [6.697, 5.706, 11.765], [5.566, 8.991, 8.533], [1.375, 4.739, 10.185], [1.074, 10.226, 11.718], [8.308, 3.543, 11.274], [7.103, 7.134, 5.7], [5.439, 6.203, 12.627], [1.957, 2.213, 5.364], [9.635, 6.113, 11.937], [1.336, 4.87, 5.881], [5.743, 9.517, 10.044], [8.027, 6.577, 12.047], [3.31, 3.264, 11.46], [10.178, 6.69, 10.474], [3.039, 1.536, 9.54], [7.203, 10.431, 11.955], [5.467, 2.52, 19.44], [10.529, 3.706, 19.267], [7.221, 1.245, 19.364], [1.907, 6.77, 23.468], [3.681, 6.504, 19.367], [8.904, 3.96, 21.236], [8.906, 5.404, 24.943], [10.657, 4.105, 24.572], [5.409, 1.521, 23.471], [5.409, 5.402, 24.94], [10.663, 5.094, 20.858], [10.532, 1.175, 19.327], [1.893, 2.502, 19.527], [8.793, 7.768, 19.407], [7.155, 9.354, 24.57], [7.16, 4.108, 24.57], [5.364, 2.494, 17.417], [7.137, -0.137, 20.839], [7.155, 7.881, 23.178], [1.89, 1.247, 21.237], [1.906, 1.519, 23.472], [1.926, 6.507, 21.362], [1.906, 8.21, 24.993], [8.905, 0.152, 24.947], [5.368, 7.784, 19.825], [10.638, -0.2, 20.845], [10.655, 9.356, 24.571], [3.658, 2.631, 23.186], [10.657, 2.631, 23.184], [8.904, 8.211, 24.99], [5.41, 2.961, 24.997], [3.653, 8.988, 19.302], [1.916, 9.223, 21.194], [5.385, 9.225, 21.202], [3.594, 3.747, 19.205], [5.403, 0.152, 24.942], [10.657, 7.881, 23.18], [3.657, 7.882, 23.18], [1.858, 2.274, 17.492], [8.906, 6.769, 23.465], [3.648, 5.078, 20.826], [8.954, 7.227, 17.519], [5.406, 6.77, 23.466], [3.658, 4.105, 24.573], [3.695, 1.204, 19.341], [1.908, 5.4, 24.941], [8.938, 6.5, 21.125], [7.166, 5.106, 20.846], [10.965, 6.37, 19.295], [1.888, 3.984, 21.02], [1.945, 7.79, 19.796], [7.018, 8.958, 19.244], [8.908, 2.962, 24.997], [8.909, 1.239, 21.368], [10.654, 5.352, 22.985], [5.408, 1.258, 21.267], [8.907, 1.519, 23.472], [8.881, 9.261, 20.944], [1.906, 2.959, 25.0], [3.649, 0.103, 22.986], [5.416, 4.003, 20.925], [3.657, 5.354, 22.986], [10.652, 0.103, 22.987], [3.658, -0.084, 20.893], [5.406, 8.21, 24.994], [7.154, 0.104, 22.986], [8.886, 2.533, 19.821], [5.383, 6.494, 21.371], [1.904, 0.151, 24.945], [7.158, 5.354, 22.983], [7.16, 2.632, 23.183], [3.655, 9.357, 24.571], [0.975, 3.732, 14.068], [6.806, 5.317, 16.83], [6.967, 6.472, 19.365], [0.447, 0.571, 17.018], [3.467, 3.827, 16.821], [9.256, 8.381, 14.945], [10.762, 8.91, 19.259], [4.492, 0.006, 17.291], [7.313, 3.761, 19.236], [10.54, 5.495, 17.222], [3.547, 7.663, 13.775], [5.625, 1.906, 14.562]]}, "run_times": ["melt and quench of 2 cells with the learned potential PET-MAD, 64 runs (156 atoms): 1,880 to 4,487 s each on 4 vCPUs (AMD EPYC, Intel Xeon).", "r²SCAN relaxation, 124 runs (156 atoms): 123 to 1,184 s each on 16 vCPUs (AMD EPYC, Intel Xeon).", "HSE06 single point, 4 runs (156 atoms): 455 to 1,571 s each on 16 vCPUs (AMD EPYC, Intel Xeon)."]}